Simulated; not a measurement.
{"material": "YSb on InGaAs₂(110)", "family": "semiconductors under one contact", "design": {"semiconductor": "InGaAs2", "face": "(110)", "contact": "YSb"}, "name": "YSb on InGaAs₂(110)", "semiconductor": "InGaAs2", "semiconductor_face": "(110)", "contact": "YSb", "contact_structure": "rock salt", "contact_space_group": "Fm-3m", "spin": "none, so any magnetic order is left out", "terminating_element": null, "segregated_element": null, "method": "Periodic cells of alternating semiconductor and contact, each with two interfaces and its own orientation of the contact, which takes the strain. The learned potential PET-MAD chose each cell's endings and arrangement. Our DFT code then relaxed all but the semiconductor's middle in r²SCAN (PAW, 480 eV). A barrier joins r²SCAN's Fermi level to the bulk's HSE06 band edges through the electrostatic potential in that middle, with spin–orbit coupling in the valence edge. It and the interface energy are means of the cell's two interfaces. The interface energy is against the bulk semiconductor and the strained contact, whose strain energy is the learned potential's, at the chemical potentials given, which are in the middle of any range that is left free, and against the pure element for any added atoms. That with no reservoir has each cell at the potentials that favour it least, of those that the two crystals allow with the difference between the two mixed elements held as given. A relaxation has settled once its forces are under 0.12 eV/Å and the next step promises under 0.03 eV, or once they are under 0.35 eV/Å and two steps have gained under 0.03 eV.", "check_against_measurements": {"summary": "The calculated electron barriers were compared with 84 published values, for cleanly laid metals and a few silicides on 16 semiconductors, and their difference between two semiconductors under one contact was 0.42 eV off (root mean square), or 0.38 eV without two partly finished cases. Diamond, SiC, GaN and ZnO were then set aside, as their barriers had been 0.6 to 1.2 eV off in separate checks of changing the contact, and on the other eleven it was 0.30 eV off, against 0.58 eV for predicting none, with barriers that were 0.16 eV too low on average, and nearly 0.4 eV on ZnS, ZnTe and CdTe. The difference between two contacts on one III–V crystal was worse than predicting none, and so was that between two nitrides or other such compounds on Si or Ge. On Ge, counting a later comparison, six of the seven contacts that were calculated under 0.35 eV measure 0.49 to 0.60. The ordered alloys, InAs, GaSb, AlSb, AlP, BP, BAs, BeTe, CdSe, the polar faces of CdS, compound contacts on any of these but Si and Ge, hole barriers, interface energies and the effect of changing the face are unchecked.", "properties": {"electron barrier": {"bar": "missed, with an error in a change of 0.42 eV, against a bar of 0.40 and 1.50 for predicting no change, once two partly finished cases are counted", "least_change_taken_as_resolved": "0.45 eV"}}, "failed": {"a barrier's change between two contacts on one III–V crystal": "an error in a change of 0.22 eV, against a bar of 0.40 and 0.17 for predicting no change", "a barrier's change between two nitrides or other such compounds on Si or Ge": "an error in a change of 0.36 eV, against a bar of 0.40 and 0.26 for predicting no change"}}, "notes": ["arsenic's chemical potential is against its layers as r²SCAN relaxed them, which lie much further apart than in grey arsenic", "every interface is clean and at 0 K; the search lets the outer 3 to 4 Å of each crystal mix, which for a reactive metal can take up most or all of the contact, as that may be only 11 Å thick", "the search is short and can miss the lowest arrangement, and the barriers have no image lowering or band bending", "the k-mesh is shifted to leave out the zone's centre, so states at a band's very edge aren't sampled; a negative barrier means that the Fermi level lies in the band, and its size is rough", "VASP supplied the band edges' small steps from the k-mesh to the true extrema, and the spin–orbit shift", "the two mixed elements' chemical potentials differ as the energies of formation of InAs and GaAs do, or as nearly as the contact allows", "InGaAs₂ is an ordered crystal, which stands for the alloy with equal parts"], "caution": "Some of these results are doubtful; see the notes after them.", "electron_barrier_eV": -0.17, "hole_barrier_eV": 0.69, "hse06_band_gap_eV": 0.52, "interface_energy_J_per_m2": -0.59, "interface_energy_with_no_reservoir_J_per_m2": 0.68, "values_are": "means over the cells", "cells_without_a_result": 0, "barrier_standard_error_eV": 0.14, "barrier_standard_error_is": "from the 0.14 eV by which such a contact's cells usually scatter", "chemical_potentials_against_the_elements_eV": {"In": -0.36, "Ga": -0.49, "As": -0.36, "Y": -1.42, "Sb": -1.42}, "cells": [{"contact_face": "(110)", "contact_strains_percent": [-4.7, -5.4], "area_angstrom2": 49.2, "formula": "As28Ga13In13Sb8Y13", "electron_barrier_eV": -0.17, "hole_barrier_eV": 0.69, "interface_energy_J_per_m2": -0.59, "rough_electron_barriers_at_the_semiconductors_upper_and_lower_faces_from_the_field_in_its_middle_eV": [-0.06, -0.28], "k_mesh": [4, 4, 1], "largest_force_eV_per_angstrom": 0.045, "relaxation_settled": true, "thickest_mixed_layer_angstrom": 2.2, "contact_atoms": 21, "contact_atoms_over_3.6_angstrom_from_the_semiconductors": 12, "structure_from_the_learned_potential": {"lattice_angstrom": [[4.154, 5.92, 0.0], [-4.154, 5.92, 0.0], [-1.924, -0.613, 39.814]], "species": ["Sb", "Sb", "Y", "Y", "As", "As", "Y", "Y", "As", "As", "Ga", "In", "As", "In", "In", "As", "Ga", "Ga", "As", "As", "As", "In", "As", "In", "Ga", "As", "Ga", "As", "As", "In", "As", "In", "Ga", "As", "Ga", "As", "As", "In", "As", "In", "Ga", "As", "Ga", "As", "As", "As", "In", "In", "Ga", "Ga", "As", "As", "In", "Ga", "Ga", "Y", "As", "As", "In", "Y", "Y", "As", "As", "Y", "Y", "Sb", "Sb", "Y", "Y", "Sb", "Sb", "Y", "Y", "Sb", "Sb"], "cartesian_positions_angstrom": [[2.066, 7.982, -15.952], [-2.059, 7.982, -15.952], [-2.087, 5.027, -15.754], [2.1, 5.027, -15.753], [0.006, 4.952, -13.857], [0.006, 10.876, -13.754], [0.003, 2.08, -13.731], [0.004, 7.993, -13.692], [-2.132, 7.475, -11.632], [2.143, 7.474, -11.631], [0.008, 11.804, -11.452], [0.005, 5.774, -11.357], [0.004, 10.492, -9.37], [-2.044, 8.848, -9.41], [2.051, 8.848, -9.409], [0.004, 4.448, -9.156], [0.003, 11.852, -7.266], [0.003, 5.949, -7.2], [-2.066, 7.293, -7.298], [2.074, 7.293, -7.298], [0.0, 10.478, -5.193], [-2.077, 8.88, -5.193], [0.0, 4.557, -5.193], [-2.077, 2.96, -5.193], [-4.154, 5.92, -3.116], [-2.077, 7.283, -3.116], [0.0, 5.92, -3.116], [2.077, 7.283, -3.116], [0.0, 10.478, -1.038], [-2.077, 8.88, -1.038], [0.0, 4.557, -1.038], [-2.077, 2.96, -1.038], [-4.154, 5.92, 1.038], [-2.077, 7.283, 1.038], [0.0, 5.92, 1.038], [2.077, 7.283, 1.038], [0.0, 10.478, 3.116], [-2.077, 8.88, 3.116], [0.0, 4.557, 3.116], [-2.077, 2.96, 3.116], [-4.154, 5.92, 5.193], [-2.077, 7.283, 5.193], [0.0, 5.92, 5.193], [2.077, 7.283, 5.193], [0.012, 4.504, 7.185], [-0.03, 10.486, 7.278], [2.041, 8.914, 7.221], [-2.06, 8.791, 7.398], [-0.036, 5.916, 9.164], [0.054, 11.801, 9.37], [2.107, 7.246, 9.263], [-2.078, 7.316, 9.693], [0.08, 3.927, 11.036], [0.008, 10.3, 11.331], [1.249, 8.215, 11.298], [-1.792, 7.441, 12.771], [-1.956, 4.594, 12.829], [2.22, 4.343, 12.91], [2.244, 7.035, 13.348], [0.2, 10.334, 14.902], [0.104, 4.408, 14.892], [0.248, 1.476, 14.902], [0.095, 7.377, 15.005], [2.24, 7.368, 16.994], [-1.914, 7.369, 17.073], [2.224, 4.418, 17.125], [-1.921, 4.403, 17.17], [0.149, 10.329, 19.438], [0.163, 4.408, 19.441], [0.141, 1.45, 19.327], [0.175, 7.37, 19.328], [-1.918, 7.364, 21.599], [2.235, 7.37, 21.626], [2.233, 4.408, 21.7], [-1.922, 4.409, 21.703]]}, "structure_relaxed_in_r2scan": {"lattice_angstrom": [[4.154, 5.92, 0.0], [-4.154, 5.92, 0.0], [-1.925, -0.624, 39.792]], "species": ["Sb", "Sb", "Y", "Y", "As", "As", "Y", "Y", "As", "As", "Ga", "In", "As", "In", "In", "As", "Ga", "Ga", "As", "As", "As", "In", "As", "In", "Ga", "As", "Ga", "As", "As", "In", "As", "In", "Ga", "As", "Ga", "As", "As", "In", "As", "In", "Ga", "As", "Ga", "As", "As", "As", "In", "In", "Ga", "Ga", "As", "As", "In", "Ga", "Ga", "Y", "As", "As", "In", "Y", "Y", "As", "As", "Y", "Y", "Sb", "Sb", "Y", "Y", "Sb", "Sb", "Y", "Y", "Sb", "Sb"], "cartesian_positions_angstrom": [[2.068, 7.984, -15.933], [-2.062, 7.984, -15.933], [-2.089, 5.03, -15.766], [2.095, 5.03, -15.767], [0.003, 4.953, -13.832], [0.002, 10.876, -13.723], [0.003, 2.101, -13.734], [0.003, 7.999, -13.705], [-2.132, 7.455, -11.612], [2.142, 7.456, -11.613], [0.004, 11.802, -11.44], [0.005, 5.769, -11.353], [0.003, 10.499, -9.352], [-2.045, 8.849, -9.412], [2.051, 8.85, -9.412], [0.003, 4.453, -9.14], [0.002, 11.851, -7.266], [0.003, 5.95, -7.203], [-2.067, 7.295, -7.292], [2.072, 7.295, -7.292], [0.0, 10.478, -5.193], [-2.077, 8.88, -5.193], [0.0, 4.557, -5.193], [-2.077, 2.96, -5.193], [-4.154, 5.92, -3.116], [-2.077, 7.283, -3.116], [0.0, 5.92, -3.116], [2.077, 7.283, -3.116], [0.0, 10.478, -1.038], [-2.077, 8.88, -1.038], [0.0, 4.557, -1.038], [-2.077, 2.96, -1.038], [-4.154, 5.92, 1.038], [-2.077, 7.283, 1.038], [0.0, 5.92, 1.038], [2.077, 7.283, 1.038], [0.0, 10.478, 3.116], [-2.077, 8.88, 3.116], [0.0, 4.557, 3.116], [-2.077, 2.96, 3.116], [-4.154, 5.92, 5.193], [-2.077, 7.283, 5.193], [0.0, 5.92, 5.193], [2.077, 7.283, 5.193], [0.021, 4.516, 7.166], [-0.029, 10.492, 7.265], [2.051, 8.922, 7.233], [-2.061, 8.797, 7.401], [-0.021, 5.96, 9.146], [0.074, 11.817, 9.364], [2.132, 7.274, 9.269], [-2.073, 7.332, 9.671], [0.131, 4.072, 11.082], [0.012, 10.284, 11.317], [1.208, 8.145, 11.321], [-1.81, 7.415, 12.785], [-1.966, 4.54, 12.829], [2.234, 4.34, 12.913], [2.253, 7.06, 13.399], [0.182, 10.318, 14.914], [0.124, 4.394, 14.901], [0.274, 1.445, 14.906], [0.066, 7.348, 14.99], [2.234, 7.343, 17.002], [-1.922, 7.338, 17.115], [2.221, 4.386, 17.126], [-1.917, 4.374, 17.15], [0.151, 10.312, 19.415], [0.157, 4.392, 19.425], [0.135, 1.431, 19.335], [0.177, 7.352, 19.335], [-1.92, 7.353, 21.597], [2.233, 7.357, 21.623], [2.234, 4.394, 21.68], [-1.925, 4.394, 21.683]]}}], "notes_on_the_results": {"notes": ["in cell 1 the two interfaces together are rich in the semiconductor's anions, as the search could choose among a face's endings and add atoms; a real contact with fewer to draw on could have another barrier", "at electron barriers under 0.17 eV the Fermi level is inside r²SCAN's own conduction band, whose electrons may hold the barrier up", "in its cell the two crystals have mixed, so the interface isn't abrupt: the barrier there is that of the mixed layer found, and not of the contact's own crystal and face, and the interface energy includes the heat of that reaction, as far as this thin cell and short search let it go", "the search could add or remove atoms at the chemical potentials given, as if from a reservoir, and the interface energy includes what that gained; had the two crystals been their only source, with pure elements left over or the alloy's proportions shifted, the same cells would give 0.68 J/m², or less if those elements reacted in turn", "the calculated gap is 0.2 to 0.4 eV narrower than the measured one"]}, "run_times": ["structure search with the learned potential PET-MAD, 3 runs (75 to 105 atoms): 255 to 469 s each on 16 vCPUs (AMD EPYC, Intel Xeon).", "r²SCAN relaxation in our DFT code (75 atoms): 46 s on 16 vCPUs (AMD EPYC).", "r²SCAN single point in our DFT code (75 atoms): 189 s on 16 vCPUs (AMD EPYC)."]}